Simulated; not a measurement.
{"formula": "Ti2Cr3Si", "space_group": "P6_3/mmc", "property": "plasma frequency and Fermi velocity", "method": {"name": "r²SCAN", "program": "The DFT code and BoltzTraP2 26.3.1", "known_error": "In our tests on 28 metals, its plasma frequencies missed the measured ones by 13% in the median and were mostly too high, most of all in the magnets Fe and FeSn, at 1.7 and 2.6 times the measured."}, "notes": ["BoltzTraP2 interpolated the bands from 120 irreducible k-points. The sums over the Fermi surface are at 300 K, without spin–orbit coupling. The plasma frequency is Drude's, unscreened. All electrons are taken to have one mean free path λ, which isn't calculated. Correlations that make electrons heavier are left out.", "The remaining notes are on the crystal's structure and ground state.", "r²SCAN puts the magnetic metals Cr, Fe and Co too low in energy beside many of their compounds, so one that has been made can seem unstable, most of all where that element is among its competing phases."], "structure": {"cell": {"a": 4.772, "c": 8.036}, "sites": [["Ti", "4f", "1/3", "2/3", 0.0626], ["Cr", "6h", 0.827, 0.654, 0.25], ["Si", "2a", 0, 0, 0]], "relaxed_in": "r²SCAN", "starting_structure": "a calculated one from the Materials Project"}, "values": {"plasma_frequency_eV": 3.75, "rms_fermi_velocity_1e5_m_per_s": 2.81, "resistivity_times_mean_free_path_1e-16_ohm_m2": 10.4, "lowest_plasma_frequency_eV": 3.74, "highest_plasma_frequency_eV": 3.76, "resistivity_times_mean_free_path_along_best_axis_1e-16_ohm_m2": 10.0, "resistivity_times_mean_free_path_along_worst_axis_1e-16_ohm_m2": 11.3}, "ground_state": {"method": "r²SCAN", "program": "dft", "energy_above_hull_meV_per_atom": 140, "magnetic_order": "none"}, "notes_on_the_results": {"notes": ["The plasma frequency is 3.74 eV in the ab plane and 3.76 along c, with a root mean square of 3.75. On their own k-mesh, these sums have 0.90 states per eV and atom at the Fermi level.", "The resistivity times λ is 10.0 × 10⁻¹⁶ Ω m² in the ab plane and 11.3 along c, with a harmonic mean of 10.4."]}, "run_times": {"this_property": ["r²SCAN single point with band energies (12 atoms, 320 k-points, bands at 56 k-points): 18 s on 4 vCPUs (AMD EPYC).", "r²SCAN single point with band energies, 2 runs (12 atoms, 320 k-points): 7 s (bands at 120 k-points) and 17 s (bands at 320 k-points) on 16 vCPUs (AMD EPYC).", "BoltzTraP2, band interpolation and Boltzmann transport, 2 runs (12 atoms, 11 bands): 3 s (56 irreducible k-points) and 4 s (120 irreducible k-points) on 4 vCPUs (AMD EPYC).", "Together these used 8.1 vCPU-minutes."]}}